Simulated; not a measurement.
{"formula": "La2O2S", "space_group": "P6_3/mmc", "property": "effective masses", "method": {"name": "r²SCAN without spin–orbit coupling or phonons, as the bare bands' conductivity masses, averaged over each edge's carriers at 300 K", "program": "The DFT code and BoltzTraP2 26.3.1", "known_error": "In our tests against HSE06 with spin–orbit coupling, r²SCAN's mean masses were 8% off for the electrons of 12 semiconductors and 13% off for the holes of nine, which were mostly too light."}, "notes": ["A carrier's mass is the harmonic mean over directions.", "The distance to the next band is the least at one k-point, among the states within 0.1 eV of the edge.", "The remaining notes are on the crystal's structure and ground state.", "The gap in r²SCAN is typically 20 to 30% too narrow, by our tests."], "structure": {"cell": {"a": 4.04, "c": 14.154}, "sites": [["La", "4f", "1/3", "2/3", 0.1084], ["O", "4f", "1/3", "2/3", 0.5632], ["S", "2b", 0, 0, 0.25]], "relaxed_in": "r²SCAN", "starting_structure": "a calculated one from the Alexandria database"}, "values": {"electron_mass_mₑ": 1.0, "electron_masses_by_direction_mₑ": {"in the ab plane": 0.95, "along c": 1.3}, "electron_density_of_states_mass_mₑ": 1.7, "effective_density_of_conduction_states_at_300_K_per_cm3": 5.7e+19, "conduction_bottom_at": "K", "distance_to_the_next_conduction_band_eV": 0.11, "hole_mass_mₑ": 1.8, "hole_masses_by_direction_mₑ": {"in the ab plane": 1.5, "along c": 3.7}, "hole_density_of_states_mass_mₑ": 3.1, "effective_density_of_valence_states_at_300_K_per_cm3": 1.4e+20, "valence_top_at": "Γ", "distance_to_the_next_valence_band_eV": 0.0}, "ground_state": {"method": "r²SCAN", "program": "dft", "energy_above_hull_meV_per_atom": 29, "magnetic_order": "none"}, "notes_on_the_results": {"notes": ["Two bands meet at the valence top, to within 5 meV.", "The remaining notes are on the crystal's structure and ground state.", "The crystal lies 29 meV per atom above another structure of this formula, a measured one (COD 2106402) in space group P-3m1."]}, "run_times": {"this_property": ["r²SCAN single point with band energies, 3 runs (10 atoms, 72 k-points): from 8 s (bands at 28 k-points) to 18 s (bands at 108 k-points) on 4 vCPUs (AMD EPYC), summing to 35 s.", "r²SCAN single point with band energies, 3 runs (10 atoms, 72 k-points): from 8 s (bands at 164 k-points) to 13 s (bands at 320 k-points) on 16 vCPUs (AMD EPYC), summing to 31 s.", "BoltzTraP2, band interpolation and Boltzmann transport (10 atoms, 7 bands, 314 irreducible k-points): 22 s on 4 vCPUs (AMD EPYC).", "Together these used 12 vCPU-minutes."]}}